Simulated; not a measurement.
{"formula": "Ca2ZrWO6", "space_group": "P2_1/c", "property": "relaxed structure and formation energy", "method": {"name": "r²SCAN+U (U = 3 eV on W)", "program": "dft", "known_error": "On oxides and halides with a U in our tests, it missed measured formation enthalpies by 0.03 eV per atom and volumes by 1% on average. Its competing phases and elements may have used any of our builds. Put on one zero, their energies agreed within 0.13 meV per atom in nine of ten, but about one magnetic run in fifty ended in another state."}, "notes": ["A learned potential took the relaxation's first steps, and DFT finished it. No distortion of lower symmetry was looked for, except any that an order of spins or orbitals brings, so the crystal may be unstable against one.", "The values with spin–orbit coupling rest on a further run, with no atom moved and the spins started along c. All the others leave it out.", "The hull is built from a list of measured and predicted phases of these elements, in the same method. Most of those were relaxed by a learned potential and then loosely by DFT, which in a few left the potential's cell as it was.", "The energies of the metals with a U, and of O₂, F₂ and Cl₂, each have a shift that is fitted to measured formation enthalpies.", "A label such as O1 counts that element's sites, in the structure's order.", "Our list of phases has no other structure of this formula, so none was compared.", "Its gap is called direct or indirect in the zone of the magnetic cell, which is twice as large as the crystal's primitive cell and folds its bands.", "The formation energy isn't corrected for spin–orbit coupling.", "The gap in r²SCAN+U may be too narrow, but a U on Mo or W can also open a gap in a crystal that is really a metal.", "The magnetic orders were compared without spin–orbit coupling, which is strong on W, and can change which is lowest.", "r²SCAN+U can choose the wrong magnetic order, or give one to a crystal that really has none."], "caution": "Some of these results are doubtful; see the notes after them.", "structure": {"cell": {"a": 5.548, "b": 5.719, "c": 9.645, "beta": 125.19}, "sites": [["Ca", "4e", 0.2659, 0.0528, 0.7493], ["Zr", "2a", 0, 0, 0], ["W", "2d", 0.5, 0, 0.5], ["O", "4e", 0.1521, 0.0355, 0.2552], ["O", "4e", 0.2545, 0.7051, 0.0562], ["O", "4e", 0.3591, 0.2092, 0.0541]], "relaxed_in": "r²SCAN+U (U = 3 eV on W)", "before_relaxation": {"source": "a guess, made by putting other elements into a known structure and scaling its cell", "space_group": "P2_1/c", "cell": {"a": 5.632, "b": 5.75, "c": 9.811, "beta": 124.84}, "sites": [["Ca", "4e", 0.2609, 0.0503, 0.7495], ["Zr", "2a", 0, 0, 0], ["W", "2d", 0.5, 0, 0.5], ["O", "4e", 0.1548, 0.0236, 0.2447], ["O", "4e", 0.2395, 0.7117, 0.0454], ["O", "4e", 0.3405, 0.2027, 0.0463]]}}, "values": {"formation_energy_eV_per_atom": -3.14, "energy_above_hull_meV_per_atom": 57, "band_gap_eV": 1.64, "gap_is_direct": false, "least_direct_gap_eV": 1.78, "density_g_per_cm3": 5.99, "volume_Å3_per_atom": 12.51, "magnetic_order": "antiferromagnetic", "kind_of_order_is_decided_in_this_method": true, "net_moment_μB_per_formula_unit": 0.0, "band_gap_with_spin_orbit_eV": 1.6, "dimensions_of_bonding": 3, "is_polar": false, "nearest_neighbours_Å": {"W–O": 2.02, "Zr–O": 2.06, "Ca–O": 2.35}, "neighbours": {"Ca": "8 O at 2.35 to 2.82 Å [1 more O at 3.29 Å]", "Zr": "6 O (2 at 2.06, 2 at 2.10 and 2 at 2.12 Å) [ZrO₆ octahedron]", "W": "6 O (2 at 2.02, 2 at 2.03 and 2 at 2.09 Å) [WO₆ octahedron]", "O1": "1 W at 2.02 Å, 1 Zr at 2.10 Å and 2 Ca at 2.35 and 2.45 Å", "O2": "1 Zr at 2.06 Å, 1 W at 2.09 Å (Zr–O–W 147°) and 3 Ca (1 at 2.35, 1 at 2.60 and 1 at 2.82 Å)", "O3": "1 W at 2.03 Å, 1 Zr at 2.12 Å (W–O–Zr 148°) and 3 Ca (1 at 2.37, 1 at 2.61 and 1 at 2.82 Å)"}, "shortest_distances_of_other_pairs_Å": {"Ca–Zr": 3.23, "Ca–W": 3.23, "Ca–Ca": 3.86, "Zr–W": 3.94}, "lowest_mixture_of_other_formulas": [{"formula": "CaZrO3", "space_group": "Pnma", "share_of_atoms": 0.5, "formation_energy_eV_per_atom": -3.683, "structure_is_from": "the Materials Project"}, {"formula": "CaWO4", "space_group": "I4_1/a", "share_of_atoms": 0.3, "formation_energy_eV_per_atom": -2.815, "structure_is_from": "the Materials Project"}, {"formula": "Ca3WO6", "space_group": "R-3", "share_of_atoms": 0.167, "formation_energy_eV_per_atom": -3.064, "structure_is_from": "the Materials Project"}, {"formula": "W", "share_of_atoms": 0.033}], "energy_above_that_mixture_meV_per_atom": 57}, "notes_on_the_results": {"notes": ["Through its 8 O, Ca shares faces with 1 Zr and 1 W, edges with 4 Ca, 2 Zr and 2 W, and corners with 6 Ca, 1 Zr and 1 W. Through its 6 O, Zr shares faces with 2 Ca, edges with 4 Ca, and corners with 2 Ca and 6 W. Through its 6 O, W shares faces with 2 Ca, edges with 4 Ca, and corners with 2 Ca and 6 Zr.", "The formation energy is relative to fcc Ca, ω-Zr (not its usual form), W's fitted energy and O₂'s fitted energy.", "The Ca₃WO₆ in the mixture lies 8 meV per atom below a measured form, which is in space group P2_1/c (COD 1563081).", "The lowest calculated mixture of competing phases rests on the fitted energy of W, with which that metal's compounds are usually off by 0.1 eV for each of its atoms, and seldom by over 0.3. Alloys and other metal-rich compounds of W are left out in r²SCAN+U, and one of them might lower the mixture.", "Occupations of the d shells' natural orbitals, out of 1 for each spin, with U = 3 eV on W: W, majority 0.97, 0.96, 0.35, 0.31, 0.24 and minority 0.32, 0.30, 0.20, 0.17, 0.16.", "The electrons with a U may settle in several states, and this is the lowest that a search found in this cell."]}, "run_times": {"relaxation_and_ground_state": ["The learned potential PET-MAD, first guess at the structure, which DFT may not use (20 atoms): 31 s on 4 vCPUs (Intel Xeon).", "r²SCAN+U single point, 5 runs (20 atoms): from 12 s (36 k-points, light settings) to 31 s (36 k-points, spin-polarised) on 4 vCPUs (AMD EPYC), summing to 1.9 min.", "r²SCAN+U single point, 13 runs (spin-polarised): from 14 s (40 atoms, 12 k-points, light settings) to 5.0 min (40 atoms, 96 k-points) on 16 vCPUs, summing to 10 min.", "r²SCAN+U search for the lowest filling of the orbitals, 2 runs (spin-polarised, light settings): 86 s (40 atoms, 6 k-points) and 4.4 min (20 atoms, 12 k-points) on 4 vCPUs (AMD EPYC).", "r²SCAN+U relaxation (20 atoms, 36 k-points, spin-polarised, 9 steps): 21 s on 16 vCPUs (AMD EPYC).", "r²SCAN+U single point with band energies, 4 runs (40 atoms, spin-polarised): from 33 s (12 k-points, bands at 14 k-points) to 3.6 min (96 k-points, bands at 75 k-points) on 16 vCPUs (AMD EPYC), summing to 9.3 min.", "r²SCAN+U+SOC single point with band energies (40 atoms, 12 k-points, bands at 14 k-points): 8.4 min on 16 vCPUs (AMD EPYC).", "Together these used 8.1 vCPU-hours."]}}